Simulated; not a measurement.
{"formula": "C5H6N2O2S", "space_group": "P-1", "property": "orbital make-up of the electronic states", "method": {"name": "r²SCAN+rVV10, with Löwdin's projections of the states", "program": "our DFT code", "known_error": "In our tests on 61 crystals, our DFT code and VASP agreed within 0.05 eV on a centre and 1 point on a share nine times in ten, but another choice of orbitals often changes a share by 10 to 60% of itself, and typically moves a centre by 0.1 eV, or by 0.3 for an early metal's d and 0.7 for a metal's p."}, "notes": ["Our DFT code projects the states on free atoms' orbitals, made orthogonal by Löwdin's method, and our own script averages over energy, so counts and shares are approximate.", "A shell's centre is the mean energy of the middle 80% of its filled states, over all its element's atoms, and its marks are the means around their 10% and 90% points. Its count includes its share of the bonds, so a formally empty shell has one too.", "Energies are from the valence-band top, and states are counted down to −12 eV. A shell may have gaps between its marks, so its centre is a mean and needn't be a level. Weight in a distant band can pull a mark far out, and the centre too.", "The shares of the highest filled and the lowest empty state are means over any states that are degenerate with them. Those within 0.3 eV can differ, since a flatter band nearby can outweigh that state.", "The rest of the states lies in shells that aren't named, such as most elements' outer s, or in no orbital, as between the atoms.", "The remaining notes are on the crystal's structure and ground state.", "In a crystal of molecules, the gap in r²SCAN+rVV10 was typically 35 to 45% narrower than by G₀W₀ in our tests."], "caution": "Some of these results are doubtful; see the notes after them.", "structure": {"cell": {"a": 4.88, "b": 5.576, "c": 12.061, "alpha": 100.46, "beta": 98.18, "gamma": 94.62}, "sites": [["C", "2i", 0.0211, 0.272, 0.1245], ["C", "2i", 0.0409, 0.6563, 0.7575], ["C", "2i", 0.323, 0.6925, 0.6077], ["C", "2i", 0.3989, 0.016, 0.7674], ["C", "2i", 0.4297, 0.1336, 0.3965], ["H", "2i", 0.1098, 0.0974, 0.1127], ["H", "2i", 0.1675, 0.417, 0.1103], ["H", "2i", 0.1687, 0.7542, 0.9384], ["H", "2i", 0.1564, 0.6998, 0.5377], ["H", "2i", 0.276, 0.789, 0.2888], ["H", "2i", 0.3698, 0.5031, 0.6018], ["O", "2i", 0.0785, 0.5267, 0.3097], ["O", "2i", 0.2768, 0.1454, 0.4677], ["N", "2i", 0.2442, 0.7923, 0.7183], ["N", "2i", 0.4077, 0.9492, 0.3015], ["S", "2i", 0.3703, 0.2132, 0.8835]], "relaxed_in": "r²SCAN+rVV10", "starting_structure": "a measured one from the Crystallography Open Database"}, "values": {"filled_shells": {"C 2p": {"electrons_per_atom": 2.4, "centre_eV": -5.85, "lower_mark_eV": -9.1, "upper_mark_eV": -3.3}, "H 1s": {"electrons_per_atom": 0.6, "centre_eV": -5.71, "lower_mark_eV": -9.0, "upper_mark_eV": -3.3}, "O 2p": {"electrons_per_atom": 4.6, "centre_eV": -3.7, "lower_mark_eV": -7.1, "upper_mark_eV": -1.3}, "N 2p": {"electrons_per_atom": 3.4, "centre_eV": -6.12, "lower_mark_eV": -10.8, "upper_mark_eV": -1.4}, "S 3p": {"electrons_per_atom": 4.3, "centre_eV": -1.45, "lower_mark_eV": -5.0, "upper_mark_eV": -0.1}}, "shares_within_0.3_eV_of_the_valence_band_top_percent": {"S 3p": 84, "O 2p": 5, "N 2p": 4, "C 2p": 4, "H 1s": 1, "the rest": 3}, "shares_within_0.3_eV_of_the_conduction_band_bottom_percent": {"C 2p": 53, "S 3p": 20, "O 2p": 16, "H 1s": 4, "N 2p": 3, "the rest": 4}, "shares_of_the_highest_filled_state_percent": {"S 3p": 84, "O 2p": 5, "N 2p": 5, "C 2p": 4, "H 1s": 1, "the rest": 2}, "shares_of_the_lowest_empty_state_percent": {"C 2p": 52, "S 3p": 21, "O 2p": 16, "H 1s": 4, "N 2p": 2, "the rest": 4}}, "ground_state": {"method": "r²SCAN+rVV10", "program": "our DFT code", "energy_above_hull_meV_per_atom": 174, "magnetic_order": "none"}, "notes_on_the_results": {"notes": ["What a shell has below the lowest energy that is counted, as in the 2s bands of N, O and F, is left out, so its count can be short. That limit may run through a band here, so the marks and centres of N 2p may depend on it."]}, "run_times": {"this_property": ["Our DFT code, r²SCAN+rVV10 single point with density of states (32 atoms, 75 k-points, 600-point k-mesh for the density of states): 32 s on 16 vCPUs (AMD EPYC)."]}}